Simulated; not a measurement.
{"formula": "Ba6PtAu2P", "space_group": "R3", "property": "electric field gradients and quadrupole couplings", "method": {"name": "r²SCAN", "program": "dft", "known_error": "These runs use's own PAW data, which differ from the ground state's."}, "notes": ["The gradients are for atoms at rest. Vzz is the tensor's principal value of largest size. A coupling is the size of eQVzz/h, for the isotope's tabulated quadrupole moment Q (Stone, IAEA, INDC(NDS)-0833, 2021). A site's number counts its element's sites in the structure's order.", "Spin–orbit coupling is left out, which can move the gradients at and beside Pt and Au. In our tests it moved some heavy elements' by next to nothing, and Bi's in Bi₂Se₃ by over half."], "caution": "Some of these results are doubtful; see the notes after them.", "structure": {"cell": {"a": 8.044, "c": 22.703}, "sites": [["Ba", "9b", 0.0108, 0.3667, 0], ["Ba", "9b", 0.0116, 0.6423, 0.5008], ["Pt", "3a", 0, 0, 0.2452], ["Au", "3a", 0, 0, 0.4308], ["Au", "3a", 0, 0, 0.9329], ["P", "3a", 0, 0, 0.7437]], "relaxed_in": "r²SCAN", "starting_structure": "a calculated one from the Alexandria database"}, "values": {"sites": {"Ba1": {"Vzz_1e21_V_per_m2": -14.0, "asymmetry": 0.43, "isotope": "137Ba", "quadrupole_coupling_size_MHz": 79.7, "highest_NQR_line_MHz": 41.1}, "Ba2": {"Vzz_1e21_V_per_m2": -11.7, "asymmetry": 0.47, "isotope": "137Ba", "quadrupole_coupling_size_MHz": 66.6, "highest_NQR_line_MHz": 34.5}, "Pt": {"Vzz_1e21_V_per_m2": null}, "Au1": {"Vzz_1e21_V_per_m2": -10.3, "asymmetry": 0.0, "Vzz_axis": "along c", "isotope": "197Au", "quadrupole_coupling_size_MHz": 137, "highest_NQR_line_MHz": 68.4}, "Au2": {"Vzz_1e21_V_per_m2": -1.65, "asymmetry": 0.0, "Vzz_axis": "along c", "isotope": "197Au", "quadrupole_coupling_size_MHz": 21.8, "highest_NQR_line_MHz": 10.9}, "P": {"Vzz_1e21_V_per_m2": -0.71, "asymmetry": 0.0}}}, "ground_state": {"method": "r²SCAN", "program": "dft", "energy_above_hull_meV_per_atom": 81, "magnetic_order": "none"}, "notes_on_the_results": {"notes": ["In 10²¹ V/m², Vzz comes out as +0.45 (asymmetry 0.00) at Pt. That isn't given as a value, since it's what is left of large parts that cancel, on which our codes have disagreed.", "By Löwdin's projections in the DFT code, Au1's d orbitals hold 9.73 electrons, and dxy + dx²−y² − (dxz + dyz)/2 − dz² is 0.00, with z along the axis of Vzz; Au2's d orbitals hold 9.73 electrons, and dxy + dx²−y² − (dxz + dyz)/2 − dz² is −0.01, with z along the axis of Vzz. These counts move charge from anions to cations, so they compare only between sites with like neighbours, and to about 0.03 electron. A positive imbalance makes Vzz more positive, but uneven p orbitals, which aren't counted, often outweigh it.", "The gradient at Au1 and Au2 is less sure than the known error says. Those of linear gold(I) were 11 to 38% too small, and those of square-planar gold(III) up to 1.9 mm/s off, most of all where the measured one is near zero.", "At Ba1, Ba2 and P, a coarser mesh of k-points may change the gradient by up to a quarter, or by 0.04 × 10²¹ V/m² where it is small."]}, "run_times": {"this_property": ["r²SCAN single point with electric field gradients (10 atoms, 10×10×10 k-mesh): 2.0 min on 16 vCPUs (Intel Xeon).", "r²SCAN single point with electric field gradients on a coarser k-mesh as a check (10 atoms, 448 k-points): 3.4 min on 4 vCPUs (Intel Xeon).", "r²SCAN single point (10 atoms, 6×6×6 k-mesh): 21 s on 16 vCPUs (AMD EPYC).", "Together these used 51 vCPU-minutes."]}}